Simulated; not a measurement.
{"formula": "Ba6Ga2Bi", "space_group": "Immm", "property": "magnetic ground state among collinear orders", "method": {"name": "r²SCAN", "program": "dft", "known_error": "On metals with no moment on V to Ni or in an f shell in our tests, it told rightly whether a magnet has a net moment or is an antiferromagnet in 4 of 7, gave moments to 7 of 18 that have no magnetic order, and made weak magnets' moments several times too large. Its competing phases and elements may have used any of our builds. Put on one zero, their energies agreed within 0.13 meV per atom in nine of ten, but about one magnetic run in fifty ended in another state."}, "notes": ["The moments are spins alone, and a site's is that within a sphere whose radius is about 0.4 of its atom's shortest bond.", "A label such as Ba1 counts that element's sites, in the structure's order.", "The values leave out spin–orbit coupling."], "caution": "Some of these results are doubtful; see the notes after them.", "structure": {"cell": {"a": 10.888, "b": 11.952, "c": 12.253}, "sites": [["Ba", "8l", 0, 0.309, 0.2287], ["Ba", "8m", 0.1832, 0, 0.1675], ["Ba", "8n", 0.2839, 0.317, 0], ["Ga", "4g", 0, 0.143, 0], ["Ga", "4i", 0, 0, 0.3939], ["Bi", "2b", 0, 0.5, 0.5], ["Bi", "2d", 0.5, 0, 0.5]], "relaxed_in": "r²SCAN", "starting_structure": "a calculated one from the Alexandria database"}, "values": {"magnetic_order": "antiferromagnetic", "kind_of_order_is_decided_in_this_method": true, "net_moment_μB_per_formula_unit": 0.0, "site_moments_μB": {"Ba1": [0.08, -0.08], "Ba2": [0.04, -0.04], "Ga2": [0.08, -0.08]}, "list_of_orders": [{"order": "the ground state's order", "energy_meV_per_magnetic_atom": -5.7}, {"order": "parallel spins", "energy_meV_per_magnetic_atom": 0}, {"order": "no moments", "energy_meV_per_magnetic_atom": 23}]}, "ground_state": {"method": "r²SCAN", "program": "dft", "energy_above_hull_meV_per_atom": 45}, "notes_on_the_results": {"notes": ["By their coarse meshes of k-points, the list's energies can be several meV off.", "Spins are opposed in all of the Ga2–Ga2 pairs at 2.60 Å and in none of the Ba2–Ga2 pairs at 3.42 Å. DFT often gives a metal weak moments that the real one lacks, so this one's may not be real.", "This is the lowest state found from seven collinear starts. The list's distances and energies, per magnetic atom, are from rougher runs with fewer k-points, on the structure relaxed from parallel spins. With the two compared states relaxed and with the full k-points, this state lies 7.2 meV per magnetic atom below parallel spins. Most of the moment lies outside the spheres of the atoms that count as magnetic, so these energies aren't couplings between those atoms' spins. The atoms that count as magnetic here are 2/3 of the Ba and half of the Ga."]}}